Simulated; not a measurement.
{"material": "amorphous Co₈₃Nb₆Ta₆Zr₅", "nominal_atomic_percent": {"Co": 83.0, "Nb": 6.0, "Ta": 6.0, "Zr": 5.0}, "how_its_cells_were_made": "The learned potential PET-OMat-S 1.0 cooled 4 melts of about 100 atoms (starting temperature 1600 to 1900 K) at 13 to 39 K/ps, with its pressure corrected to DFT's, to 45% of their starting temperature, and then to 300 K in a few ps. VASP, in r²SCAN at one k-point, with collinear spin from a ferromagnetic start, then relaxed each glass's atoms and volume at 0 K. So fast a quench leaves more disorder than a real glass has, and the composition may really crystallise or unmix.", "cell": "Number 2 of 4. One cell's values scatter about the glass's.", "atoms_in_the_cell": {"Co": 84, "Nb": 6, "Ta": 6, "Zr": 5}, "structure": {"method": "A learned potential's quench, relaxed in r²SCAN by VASP.", "cubic_cell_side_angstrom": 10.723, "positions_angstrom": {"Co": [[0.01, 1.55, 6.85], [3.85, 0.98, 3.43], [1.12, 9.63, 9.65], [0.25, 5.08, 8.97], [8.73, 8.07, 1.32], [6.59, 4.83, 0.02], [5.5, 7.03, 5.47], [8.36, 7.93, 9.53], [1.29, 3.41, 7.44], [8.29, 0.36, 1.59], [6.03, 1.57, 0.76], [9.86, 4.36, 2.55], [10.14, 8.71, 7.73], [1.47, 8.02, 5.85], [8.39, 0.28, 3.93], [5.44, 3.37, 2.52], [10.19, 0.17, 8.52], [8.53, 10.24, 6.41], [9.03, 2.07, 5.4], [6.92, 9.19, 2.53], [6.89, 6.28, 8.9], [0.88, 8.26, 3.59], [4.81, 6.77, 7.8], [9.87, 6.65, 2.92], [1.15, 3.28, 1.96], [6.32, 1.02, 3.16], [7.38, 5.72, 6.67], [10.58, 7.5, 9.96], [5.55, 7.31, 3.14], [9.05, 8.78, 3.59], [2.58, 9.9, 4.63], [2.93, 5.12, 8.0], [9.38, 6.42, 8.03], [8.92, 4.91, 4.79], [8.29, 1.68, 7.69], [2.24, 8.02, 0.07], [3.12, 10.69, 10.41], [1.81, 1.24, 8.66], [9.56, 9.75, 10.6], [7.25, 3.44, 6.34], [5.69, 1.78, 7.48], [4.85, 0.25, 5.44], [8.0, 10.02, 8.71], [0.82, 5.53, 6.45], [3.68, 2.92, 7.61], [10.37, 2.56, 8.95], [7.1, 9.67, 0.21], [1.67, 9.92, 7.35], [6.54, 2.53, 9.48], [3.35, 7.75, 4.12], [2.91, 6.99, 2.04], [8.39, 1.2, 10.05], [6.78, 7.17, 0.45], [4.88, 10.65, 1.54], [10.22, 3.61, 0.27], [7.52, 8.06, 7.09], [5.12, 5.69, 1.66], [4.77, 9.5, 3.61], [7.68, 3.0, 3.76], [9.68, 4.0, 6.9], [7.63, 7.15, 4.4], [4.96, 4.82, 6.41], [8.98, 5.78, 0.13], [3.62, 8.83, 9.01], [2.79, 4.12, 5.68], [6.73, 9.32, 5.0], [2.94, 3.15, 3.56], [1.47, 1.19, 3.13], [5.94, 8.43, 9.04], [10.4, 10.36, 2.44], [6.97, 1.09, 5.59], [9.81, 1.94, 2.82], [4.1, 5.35, 3.93], [0.35, 8.42, 1.38], [3.9, 0.26, 7.94], [3.1, 4.57, 1.75], [3.16, 6.39, 6.02], [4.74, 3.6, 0.32], [3.23, 1.88, 1.36], [6.39, 5.02, 4.46], [5.65, 0.06, 9.54], [5.46, 4.35, 8.55], [6.18, 10.17, 7.26], [4.21, 1.91, 9.63]], "Nb": [[7.96, 3.04, 1.18], [0.83, 5.82, 0.88], [1.43, 5.82, 3.92], [4.72, 8.47, 0.75], [3.96, 6.11, 10.18], [5.11, 2.79, 4.94]], "Ta": [[1.68, 7.29, 8.27], [9.83, 7.24, 5.63], [3.97, 8.86, 6.5], [2.43, 9.84, 2.09], [8.36, 4.12, 8.98], [7.61, 5.57, 2.37]], "Zr": [[0.42, 3.25, 4.7], [2.54, 1.35, 5.94], [2.17, 3.54, 10.03], [0.07, 10.37, 5.1], [0.45, 1.05, 0.41]]}}, "density": {"method": "The volume that VASP's r²SCAN gave after the learned potential's quench.", "known_error": "Against 31 measured amorphous metals it was 3% high on average, and its root-mean-square error in a change was 9%.", "g_per_cm3": 9.49}}